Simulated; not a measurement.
{"formula": "InGa7As8", "space_group": "F-43m", "property": "point defect", "of": {"defect": "Fe on Ga's site", "site": ["Ga", "24g", 0.0001, 0.25, 0.25]}, "method": {"name": "HSE06 supercell at one k-point, with the atoms held where r²SCAN left them after a search in PBEsol, and corrected for its size", "program": "VASP 6.6.1, with our DFT code for the band gap and the permittivities, and pydefect 0.10.1 for the correction", "known_error": "Twelve levels of V to Ni in five semiconductors, none an oxide or halide, lay 0.2 eV too near the valence band on average and up to 0.75."}, "notes": ["Where Fe has a partly filled d or f shell, its levels are less sure, since its structures and spins are r²SCAN's, and a hybrid too can misplace such a shell.", "Only the nearest neighbours are listed, so longer bonds may be left out."], "values": {"host_band_gap_eV": 1.05, "stable_charges": [0, -1], "transition_levels": [{"charges": "0/-1", "above_valence_band_eV": 0.37, "below_conduction_band_eV": 0.68}]}, "structure": {"cell": {"a": 11.448}, "sites": [["In", "4a", 0, 0, 0], ["Ga", "4b", 0.5, 0.5, 0.5], ["Ga", "24g", 0.0001, 0.25, 0.25], ["As", "16e", 0.1298, 0.1298, 0.1298], ["As", "16e", 0.625, 0.625, 0.625]], "relaxed_in": "r²SCAN", "starting_structure": "an ordered model of a disordered alloy, made by putting other elements into a structure from the Materials Project or the Crystallography Open Database and relaxing it with the learned potential PET-OMat"}, "ground_state": {"method": "r²SCAN", "program": "our DFT code", "energy_above_hull_meV_per_atom": 14, "magnetic_order": "none"}, "notes_on_the_results": {"notes": ["Charges from +1 to −3 were calculated, in a supercell of 64 atoms whose images lie 11.4 Å apart. There, at one mean-value k-point, away from Γ, VASP relaxed 24 defect structures with PBEsol, and then, with r²SCAN, the best at each charge that the defect held. A relaxation stops, often at its first step in the second functional, once it is predicted to gain under 4 meV more in the first or 8 meV in the second, and that gain is counted. One that runs out of steps may have up to 50 meV left. The size correction (after Kumagai and Oba) uses a static permittivity of 14.1. Of two sites it is on the one that is lowest at a charge of −1, by 0.13 eV in PBEsol. Its other charges were started only there, and on another site its levels may differ.", "VASP then ran HSE06 on four of the defect's structures and on the perfect cell, with the atoms held. Those are the states that were stable in r²SCAN or might become so, and the hybrid hasn't tested any other charge. The valence-band top is the perfect cell's highest level, moved by r²SCAN's step from its k-point to the true top, and the gap of 1.1 eV is HSE06's by our DFT code.", "As the Fermi level rises through the gap, the defect's charge goes from 0 to −1. (0/−1) lies 0.37 eV above the valence-band top and 0.68 eV below the conduction-band bottom. No positive state was found to be stable in the gap.", "Counting from the valence-band top, the study from r²SCAN's energies, in the same gap, has (0/−1) at 0.61 eV.", "At a charge of −1, with four unpaired electrons and 94% of the atoms' spin on one Fe, it has 4 As at 2.41 to 2.44 Å, where Ga had 4 As at 2.45 to 2.48 Å. At a charge of 0, with five unpaired electrons and 86% of the atoms' spin on one Fe, it has 4 As at 2.42 to 2.45 Å, where Ga had 4 As at 2.45 to 2.48 Å.", "In HSE06 some of the charge is in a band at a charge of +1, so that state is left out.", "The remaining notes are on the crystal's structure and ground state.", "At its size, the gap in r²SCAN is typically 20 to 40% too narrow, by our tests, and can be under half the real one."]}, "run_times": {"this_property": ["Our DFT code, r²SCAN single point (16 atoms, 3×3×3 k-mesh): 6 s on 4 vCPUs (AMD EPYC).", "Our DFT code, HSE06 single point (16 atoms, 4×4×4 k-mesh): 68 s on 16 vCPUs (AMD EPYC).", "Our DFT code, r²SCAN single point with band energies (16 atoms, 4×4×4 k-mesh, bands at 4 k-points): 10 s on 4 vCPUs (AMD EPYC).", "Our DFT code, r²SCAN DFPT Γ-point phonons, permittivity and Born charges with their ground state (16 atoms, 5×5×5 k-mesh, 5×5×5 k-mesh for the density and further k-points of its own for the field's response): 1.9 min on 16 vCPUs (AMD EPYC).", "pydefect, finite-size charge corrections, 29 runs: 2 to 3 s each on 4 vCPUs, summing to 73 s.", "Its runs, timed or not, include those on the perfect crystal, and the semilocal search for the defect's structures."]}}